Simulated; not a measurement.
{"formula": "V3Fe2", "space_group": "P4/mmm", "property": "plasma frequency and Fermi velocity", "method": {"name": "r²SCAN", "program": "The DFT code and BoltzTraP2 26.3.1", "known_error": "In our tests on 28 metals, its plasma frequencies missed the measured ones by 13% in the median and were mostly too high, most of all in the magnets Fe and FeSn, at 1.7 and 2.6 times the measured."}, "notes": ["BoltzTraP2 interpolated the bands from 2640 irreducible k-points. The sums over the Fermi surface are at 300 K, without spin–orbit coupling. The plasma frequency is Drude's, unscreened. All electrons are taken to have one mean free path λ, which isn't calculated. Correlations that make electrons heavier are left out.", "These are the figures of the magnetic order that is given, and can change much with that order.", "The remaining notes are on the crystal's structure and ground state.", "r²SCAN puts the magnetic metals Cr, Fe and Co too low in energy beside many of their compounds, so one that has been made can seem unstable, most of all where that element is among its competing phases.", "r²SCAN can give a metal moments that are too large, or that the real one lacks, and can choose the wrong order."], "structure": {"cell": {"a": 2.94, "c": 14.742}, "sites": [["V", "1a", 0, 0, 0], ["V", "1d", 0.5, 0.5, 0.5], ["V", "2g", 0, 0, 0.1998], ["V", "2g", 0, 0, 0.3981], ["Fe", "2h", 0.5, 0.5, 0.1009], ["Fe", "2h", 0.5, 0.5, 0.2996]], "relaxed_in": "r²SCAN", "starting_structure": "a calculated one from the Alexandria database"}, "values": {"plasma_frequency_eV": 4.31, "rms_fermi_velocity_1e5_m_per_s": 3.38, "resistivity_times_mean_free_path_1e-16_ohm_m2": 9.79, "lowest_plasma_frequency_eV": 3.32, "highest_plasma_frequency_eV": 4.73, "resistivity_times_mean_free_path_along_best_axis_1e-16_ohm_m2": 8.22, "resistivity_times_mean_free_path_along_worst_axis_1e-16_ohm_m2": 15.8, "spin_polarisation_of_current_percent": 14}, "ground_state": {"method": "r²SCAN", "program": "dft", "energy_above_hull_meV_per_atom": 34, "magnetic_order": "ferrimagnetic"}, "notes_on_the_results": {"notes": ["The plasma frequency is 4.73 eV in the ab plane and 3.32 along c, with a root mean square of 4.31.", "The resistivity times λ is 8.22 × 10⁻¹⁶ Ω m² in the ab plane and 15.8 along c, with a harmonic mean of 9.79.", "The mean plasma frequency is 3.26 eV for the majority spin and 2.82 eV for the minority spin, which add in squares. In these sums the two spins have 0.46 and 0.34 states per eV and atom, with root-mean-square velocities of 3.36 and 3.40 × 10⁵ m/s. With one relaxation time, the current's spin polarisation is 14%, in favour of the majority spin."]}, "run_times": {"this_property": ["r²SCAN single point with band energies, 14 runs (10 atoms, 676 k-points, spin-polarised): from 16 s (bands at 77 k-points) to 35 s (bands at 320 k-points) on 16 vCPUs, summing to 6.1 min.", "BoltzTraP2, band interpolation and Boltzmann transport, 5 runs (10 atoms, 21 bands): from 6 s (77 irreducible k-points) to 68 s (2,640 irreducible k-points) on 4 vCPUs (AMD EPYC), summing to 99 s.", "Together these used 1.7 vCPU-hours."]}}